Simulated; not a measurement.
{"formula": "Mn2SiO3(OH)2·H2O", "space_group": "Pca2_1", "property": "one free layer's structure and bands, and the energy to peel it off the crystal", "method": {"name": "r²SCAN+U+rVV10 (U = 1.7 eV on Mn), with HSE06 for the gap that is marked so", "program": "dft", "known_error": "Layers with moments or a Hubbard U are all but untested against measurement, and in our tests of r²SCAN+rVV10 on others its exfoliation energies lay within the wide scatter of measurements for three crystals and 35% under the one measurement for a fourth, the gaps of 11 monolayers were on average a fifth narrower than tunnelling spectra give on a substrate (which itself narrows them), and the ionisation energies of three dichalcogenides were within 0.15 eV of the usual values on a substrate, so that with the narrow gaps their affinities came out 0.4 to 0.6 eV too large, while wide-gap BN's ionisation energy was 1.5 eV too small. Those tests were all without HSE06."}, "notes": ["The layers touch through hydrogen atoms and may be held by hydrogen bonds, which hold none of the crystals in our tests.", "The layer's gap and levels depend on the Hubbard U, and on the program: in our tests on three such layers, two programs' gaps differed by 0.03 to 0.5 eV.", "The layer's values leave out spin–orbit coupling.", "The free layer keeps the order of spins that it has within the crystal, and no other was tried.", "The shortest contact between the crystal's layers is H–O.", "The layer was relaxed with about 14 Å of vacuum between its images, keeping its symmetry, and wasn't tested for distortions or unstable vibrations. Its cell is converged to about 0.3% by its stress, with any steps made between relaxations in fixed cells.", "The space group and the ground state are the bulk crystal's, as are the sizes of the errors in the later notes, though their warnings about the method hold for the layer too.", "The remaining notes are on the crystal's structure and ground state.", "In our tests on oxides of divalent Mn or Ni, the gap in r²SCAN with a U was mostly too narrow, by up to 1.8 eV.", "r²SCAN+U+rVV10 can choose the wrong magnetic order, or give one to a crystal that really has none."], "caution": "Some of these results are doubtful; see the notes after them.", "structure": {"free_layer": {"layer_group_in_its_standard_setting": "pb2_1a", "cell": {"a": 5.364, "b": 12.603, "gamma": 90.0}, "columns": ["element", "x", "y", "height_Å", "moment_within_its_sphere_μB"], "atoms": [["Mn", 0.0124, 0.3167, -1.347, 4.24], ["Mn", 0.5124, 0.1833, -1.347, -4.24], ["Mn", 0.0113, 0.0446, -1.217, -4.22], ["Mn", 0.5113, 0.4554, -1.217, 4.22], ["Mn", 0.0113, 0.5446, 1.217, -4.22], ["Mn", 0.5113, 0.9554, 1.217, 4.22], ["Mn", 0.0124, 0.8167, 1.347, 4.24], ["Mn", 0.5124, 0.6833, 1.347, -4.24], ["H", 0.3198, 0.0583, -3.333, 0.0], ["H", 0.8198, 0.4417, -3.333, 0.0], ["H", 0.3589, 0.3261, -3.329, 0.0], ["H", 0.8589, 0.1739, -3.329, 0.0], ["H", 0.0757, 0.5272, -2.305, 0.0], ["H", 0.5757, 0.9728, -2.305, 0.0], ["H", 0.2633, 0.8839, -0.784, 0.0], ["H", 0.7633, 0.6161, -0.784, 0.0], ["H", 0.2633, 0.3839, 0.784, 0.0], ["H", 0.7633, 0.1161, 0.784, 0.0], ["H", 0.0757, 0.0272, 2.305, 0.0], ["H", 0.5757, 0.4728, 2.305, 0.0], ["H", 0.3589, 0.8261, 3.329, 0.0], ["H", 0.8589, 0.6739, 3.329, 0.0], ["H", 0.3198, 0.5583, 3.333, 0.0], ["H", 0.8198, 0.9417, 3.333, 0.0], ["Si", 0.1957, 0.6891, -1.503, 0.0], ["Si", 0.6957, 0.8109, -1.503, 0.0], ["Si", 0.1957, 0.189, 1.503, 0.0], ["Si", 0.6957, 0.311, 1.503, 0.0], ["O", 0.3521, 0.0487, -2.396, -0.02], ["O", 0.8521, 0.4513, -2.396, 0.02], ["O", 0.3631, 0.3218, -2.372, 0.01], ["O", 0.8631, 0.1782, -2.372, -0.01], ["O", 0.2343, 0.572, -2.182, 0.01], ["O", 0.7343, 0.928, -2.182, -0.01], ["O", 0.4271, 0.7633, -2.022, 0.0], ["O", 0.9271, 0.7367, -2.022, 0.0], ["O", 0.1854, 0.1839, -0.106, -0.03], ["O", 0.6854, 0.3161, -0.106, 0.03], ["O", 0.1906, 0.9257, -0.076, 0.01], ["O", 0.6906, 0.5743, -0.076, -0.01], ["O", 0.1906, 0.4257, 0.076, 0.01], ["O", 0.6906, 0.0743, 0.076, -0.01], ["O", 0.1854, 0.6839, 0.106, -0.03], ["O", 0.6854, 0.8161, 0.106, 0.03], ["O", 0.4271, 0.2633, 2.022, 0.0], ["O", 0.9271, 0.2367, 2.022, 0.0], ["O", 0.2343, 0.072, 2.182, 0.01], ["O", 0.7343, 0.428, 2.182, -0.01], ["O", 0.3631, 0.8218, 2.372, 0.01], ["O", 0.8631, 0.6782, 2.372, -0.01], ["O", 0.3521, 0.5487, 2.396, -0.02], ["O", 0.8521, 0.9513, 2.396, 0.02]], "relaxed_in": "r²SCAN+U+rVV10 (U = 1.7 eV on Mn)"}, "bulk_crystal": {"cell": {"a": 12.672, "b": 7.178, "c": 5.322}, "sites": [["Mn", "4a", 0.0409, 0.1696, 0], ["Mn", "4a", 0.1891, 0.183, 0.4797], ["H", "4a", -0.0006, 0.334, 0.5038], ["H", "4a", 0.0636, 0.4804, 0.6795], ["H", "4a", 0.1187, 0.889, 0.2335], ["H", "4a", 0.1818, 0.4601, 0.1288], ["Si", "4a", 0.1855, 0.7879, 0.7949], ["O", "4a", 0.0518, 0.3432, 0.6446], ["O", "4a", 0.0727, 0.6913, 0.7492], ["O", "4a", 0.0754, 0.9851, 0.3078], ["O", "4a", 0.1762, 0.3256, 0.1316], ["O", "4a", 0.1818, 0.0124, 0.8076], ["O", "4a", 0.2307, 0.7172, 0.0738]], "relaxed_in": "r²SCAN+U+rVV10 (U = 1.7 eV on Mn)", "starting_structure": "a measured one from the Crystallography Open Database"}}, "values": {"exfoliation_energy_meV_per_Å2": null, "exfoliation_energy_without_relaxing_the_layer_meV_per_Å2": 72.8, "layer_band_gap_eV": null, "layer_spacing_in_the_crystal_Å": 7.18, "shortest_contact_between_layers_Å": 1.56}, "ground_state": {"method": "r²SCAN+U+rVV10", "program": "dft", "energy_above_hull_meV_per_atom": 0, "magnetic_order": "antiferromagnetic"}, "notes_on_the_results": {"notes": ["As the free layer relaxes it breaks or forms bonds (H–O goes from 1.64 to 1.03 Å), so it's no longer the crystal's layer. So the relaxed layer's figures are unreliable, and none is given as a value. Its structure is given as its runs left it.", "The layer changes its shape when it's freed, with atoms moving by up to 0.5 Å.", "In the search for a better stacking of the layers, at least one stacking formed or broke a bond as its atoms relaxed, and is counted as it was before that.", "Where the edges lie is less sure than the gap, since other valleys may come close.", "In HSE06, by the DFT code, at the same positions and without spin–orbit coupling, the layer's gap is 3.44 eV. The crystal's gap in HSE06 is 4.06 eV.", "The lowest empty level lies so near the vacuum's that it may be a diffuse state, which spreads out from the layer's faces. Its depth, and so the gap and the affinity, can depend much on the functional.", "Another pattern of opposed spins may be lower in the crystal."]}, "run_times": {"this_property": ["r²SCAN+U+rVV10 single point, 16 runs (52 atoms, spin-polarised): from 30 s to 68 s (both of those: 40 k-points) on 16 vCPUs, summing to 12 min.", "r²SCAN+U+rVV10 relaxation in a fixed cell, 9 runs (52 atoms, spin-polarised): from 36 s (10 k-points, cell with vacuum, 6 steps) to 3.8 min (40 k-points, 9 steps) on 16 vCPUs, summing to 17 min.", "r²SCAN+U+rVV10 single point with band energies, 2 runs (52 atoms, 10 k-points, spin-polarised, cell with vacuum): 48 s (bands at 14 k-points) and 3.9 min (bands at 64 k-points) on 16 vCPUs.", "HSE06 single point with band energies (52 atoms, 4 k-points, bands at 1 k-point, spin-polarised, cell with vacuum): 1.9 min on 32 vCPUs (Intel Xeon).", "HSE06 single point with band energies (52 atoms, 18 k-points, bands at 1 k-point, spin-polarised): 1.7 min on 16 vCPUs (Intel Xeon).", "Together these used 10 vCPU-hours."]}}